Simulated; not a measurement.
{"material": "amorphous Sn₁₁Te₈₉", "family": "infrared chalcogenide glasses", "design": {"base": "Te", "second": "Sn", "second_percent": 11, "third": null, "third_percent": 0, "fourth": null, "fourth_percent": 0}, "nominal_atomic_percent": {"Sn": 11.0, "Te": 89.0}, "method": "One cell of this glass, which learned potentials quenched from the melt and DFT then relaxed. One cell's values scatter about the glass's. The melts were cooled under a load, which was chosen to bring six trial glasses near their measured densities. So fast a quench leaves more disorder than a real glass has, and the composition may really crystallise or unmix. VASP then calculated the cells in r²SCAN+rVV10 at one k-point, without spin. A cell counts as relaxed if no force is over 0.15 eV/Å. A learned potential proposes how the ions follow a strain or a field, and directions in which it slides are pinned. That can leave one cell's modulus a fifth too high. The moduli are Voigt's averages, an upper bound. Neighbours are counted within 0.4 Å of the sum of their covalent radii but not across four-membered rings, and their means are over the atoms. The mean bond length averages each kind of bond's median. The formation energy is from the elements' crystals and molecules, whose runs had their own cutoff and k-meshes, with no correction. The electrons' responses are plain r²SCAN's. The spectrum is of independent electrons on a finer mesh, with the empty bands raised by HSE06's shift. Tauc's line is fitted where α is 100,000 to 400,000 per cm. The index is at 1550 nm, from that spectrum alone. The index leaves out the defects' absorption, below the Tauc gap or under 0.25 eV in r²SCAN. A nearly gapless cell's index can be a fifth from the others'.", "check_against_measurements": {"summary": "Against measurements on chalcogenide films and glasses, this method's mean error, and its root-mean-square error in a change, were: density 3% low and 4% (32 cases, and 1 with no value); Young's modulus 14% low and 20% (32 cases); index 7% high and 11% (18 cases); dielectric constant κ 4% high and 24% (8 cases, and 2 with no value); Tauc gap 22% low and 29% (27 cases). Over amorphous materials of all sorts, they were 1% high and 2% for 50 bond lengths, and 1% high and 13% for 53 coordination numbers. Between like materials the Tauc gap did no better than predicting no change. There were too few cases to judge dielectric constant κ. No formation energy or thermal conductivity was compared.", "properties": {"density": {"bar": "met", "least_change_taken_as_resolved": "10%"}, "Young's modulus": {"bar": "missed, with an error in a change of 20%, against a bar of 13% and 44% for predicting no change", "least_change_taken_as_resolved": "22%"}, "refractive index": {"bar": "missed, with an error in a change of 11%, against a bar of 3.5% and 22% for predicting no change", "least_change_taken_as_resolved": "13%"}, "mean bond length": {"bar": "missed, with an error in a change of 2.7% among films, against a bar of 2% and 22% for predicting no change", "least_change_taken_as_resolved": "4%"}, "mean coordination number": {"bar": "missed, with an error in a change of 13% (15% among films), against a bar of 10% and 69% for predicting no change", "least_change_taken_as_resolved": "17%"}}, "failed": {"Tauc gap, between like materials": "an error in a change of 29%, against a bar of 9% and 24% for predicting no change"}}, "atoms_in_the_cell": {"Sn": 11, "Te": 89}, "density_g_per_cm3": 6.0, "youngs_modulus_gpa": 25.081, "mean_coordination": 2.86, "mean_bond_length_angstrom": 2.982, "formation_energy_ev_per_atom": 0.051, "refractive_index": 5.412, "bulk_modulus_gpa": 20.629, "shear_modulus_gpa": 9.666, "hse06_gap_between_levels_at_gamma_ev": 0.309, "failures": ["It gave no response to a field. Its gap in r²SCAN is under 0.25 eV, which is too narrow for a finite field."], "structure_from_the_learned_potential": {"cubic_cell_side_angstrom": 15.112, "positions_angstrom": {"Sn": [[2.415, 0.768, 0.567], [7.599, 13.627, 2.372], [7.968, 4.465, 6.354], [11.794, 0.961, 4.47], [14.054, 4.166, 5.408], [14.974, 8.669, 0.364], [0.964, 9.942, 11.929], [8.824, 9.415, 15.031], [12.314, 11.305, 12.658], [4.799, 10.213, 8.15], [3.754, 14.787, 4.354]], "Te": [[12.21, 7.928, 14.069], [4.308, 8.736, 14.018], [1.409, 3.938, 14.155], [11.8, 4.308, 11.57], [9.792, 0.983, 8.796], [1.169, 1.197, 3.613], [8.898, 10.365, 7.795], [2.998, 6.651, 2.283], [1.588, 8.378, 5.061], [13.144, 1.662, 6.999], [12.586, 1.556, 13.944], [2.434, 8.479, 9.206], [1.845, 12.453, 5.12], [6.735, 5.026, 12.742], [9.731, 6.804, 12.891], [13.559, 10.804, 2.522], [12.405, 13.992, 11.377], [9.639, 0.522, 1.118], [3.996, 15.047, 7.75], [9.168, 13.59, 14.027], [13.869, 10.275, 10.171], [12.971, 10.168, 5.158], [6.935, 6.847, 0.276], [5.347, 3.63, 5.291], [6.277, 3.945, 2.66], [2.388, 12.809, 7.936], [7.034, 0.14, 11.968], [3.597, 12.836, 13.498], [1.659, 0.556, 10.778], [14.587, 14.692, 5.165], [1.197, 12.216, 2.098], [6.743, 12.604, 10.877], [3.806, 13.446, 1.673], [13.034, 3.08, 2.723], [11.843, 14.229, 2.114], [3.71, 4.189, 0.719], [1.064, 7.419, 13.044], [10.924, 8.024, 1.539], [7.716, 4.147, 10.162], [9.472, 7.679, 4.443], [6.064, 10.857, 14.023], [9.361, 1.824, 11.707], [5.819, 1.144, 2.111], [13.074, 7.594, 10.811], [9.321, 11.448, 11.718], [0.292, 4.661, 9.474], [0.031, 5.977, 1.754], [14.801, 11.406, 14.085], [4.927, 1.672, 14.481], [2.749, 4.539, 11.786], [1.964, 1.843, 8.055], [10.064, 12.216, 3.551], [10.827, 11.744, 0.212], [1.228, 14.446, 13.405], [7.35, 2.018, 7.983], [6.873, 9.217, 10.292], [3.177, 11.448, 11.144], [7.715, 0.161, 4.995], [13.974, 6.912, 4.064], [14.661, 13.621, 9.789], [6.765, 12.789, 8.014], [6.884, 10.461, 1.87], [3.958, 10.313, 5.104], [5.877, 7.055, 2.897], [10.654, 12.12, 9.326], [9.392, 2.598, 4.227], [11.316, 3.574, 8.307], [11.259, 4.937, 4.274], [13.358, 5.688, 7.793], [10.159, 7.817, 7.265], [14.112, 2.748, 11.072], [0.501, 9.454, 7.42], [14.367, 1.08, 0.958], [4.09, 4.063, 8.372], [12.495, 4.334, 14.363], [6.247, 6.056, 8.525], [2.395, 9.622, 1.596], [8.316, 3.122, 14.226], [10.137, 13.796, 5.937], [1.811, 3.954, 5.024], [9.516, 5.456, 0.602], [5.925, 8.19, 6.241], [12.819, 12.45, 6.754], [2.549, 6.038, 6.778], [10.373, 8.145, 10.402], [4.082, 2.13, 11.552], [5.022, 7.537, 11.485], [6.001, 12.679, 5.048], [7.992, 10.141, 4.561]]}}, "structure_relaxed_by_dft": {"cubic_cell_side_angstrom": 15.189, "positions_angstrom": {"Sn": [[2.298, 1.084, 0.51], [7.589, 13.866, 2.739], [7.938, 4.405, 6.357], [11.888, 0.786, 4.498], [14.105, 4.111, 5.582], [15.008, 8.779, 0.312], [1.608, 10.058, 11.99], [8.858, 9.319, 0.031], [12.485, 11.167, 12.951], [4.542, 10.191, 8.018], [3.599, 14.744, 4.436]], "Te": [[12.34, 8.004, 14.316], [3.883, 9.085, 14.034], [1.556, 3.762, 14.038], [11.98, 4.498, 11.761], [9.662, 1.165, 8.693], [1.198, 1.22, 3.755], [8.822, 10.312, 7.918], [2.944, 6.711, 2.086], [1.357, 8.55, 5.049], [13.132, 1.675, 7.093], [12.631, 1.862, 14.201], [2.454, 8.309, 9.639], [1.57, 12.427, 4.959], [6.814, 4.448, 12.504], [9.505, 6.922, 11.831], [13.615, 10.724, 2.442], [12.335, 13.895, 11.609], [9.579, 0.306, 1.046], [3.862, 15.048, 7.41], [9.115, 13.478, 13.788], [14.273, 10.51, 10.345], [12.852, 10.046, 5.076], [7.032, 6.874, 0.116], [5.298, 3.91, 5.245], [6.351, 4.065, 2.676], [1.993, 12.517, 7.969], [7.468, 15.162, 11.989], [3.81, 13.179, 13.684], [1.777, 0.619, 10.831], [14.711, 14.668, 5.269], [1.036, 12.351, 2.023], [6.396, 11.83, 11.117], [3.629, 13.603, 1.517], [13.171, 2.975, 2.832], [11.71, 14.033, 1.923], [3.934, 4.297, 0.328], [1.043, 7.424, 13.184], [10.889, 7.978, 1.689], [8.362, 4.765, 10.177], [9.323, 7.619, 4.561], [6.058, 10.898, 14.188], [9.608, 1.681, 11.54], [5.74, 1.232, 2.333], [13.709, 7.719, 11.314], [9.369, 11.232, 11.883], [0.481, 4.607, 9.647], [15.1, 6.108, 1.669], [15.131, 11.478, 14.217], [5.045, 1.653, 14.746], [2.982, 4.316, 11.612], [2.243, 2.028, 8.095], [9.898, 12.105, 3.826], [10.954, 11.655, 0.201], [1.349, 14.602, 13.438], [7.094, 2.439, 8.463], [6.641, 9.007, 10.033], [3.4, 12.239, 10.897], [7.786, 0.262, 5.27], [13.916, 6.91, 4.08], [14.513, 13.57, 9.88], [6.624, 12.471, 8.232], [7.126, 10.617, 1.955], [3.751, 10.387, 4.92], [5.802, 7.169, 2.579], [10.6, 12.384, 9.706], [9.463, 2.473, 4.455], [11.414, 3.611, 8.429], [11.509, 5.1, 4.453], [13.609, 5.667, 7.984], [10.439, 7.855, 7.311], [14.306, 2.894, 11.542], [0.509, 9.911, 7.889], [14.285, 0.999, 1.058], [4.228, 4.126, 8.444], [12.558, 4.933, 14.56], [6.565, 6.467, 8.281], [2.525, 9.562, 1.559], [8.575, 3.095, 14.159], [10.294, 13.688, 6.092], [1.776, 4.146, 4.999], [9.652, 5.489, 0.332], [5.681, 8.176, 6.131], [12.91, 12.263, 6.693], [2.313, 6.387, 6.558], [11.156, 8.424, 10.177], [4.222, 1.843, 11.623], [4.673, 7.587, 11.479], [5.856, 12.746, 5.111], [7.904, 10.139, 4.814]]}}, "run_times": ["melt and quench on a learned NEP in LAMMPS, and an anneal on PET-MAD-S 1.6, 6 runs (100 atoms): 614 to 825 s each on 4 vCPUs (Intel Xeon).", "r²SCAN+rVV10 relaxation in VASP, 6 runs (100 atoms): 725 to 2,831 s each on 16 vCPUs (AMD EPYC, Intel Xeon).", "r²SCAN response to a field in VASP, with no result, 3 runs: 128 to 144 s each on 16 vCPUs (AMD EPYC).", "r²SCAN+rVV10 elastic constants in VASP, 6 runs (100 atoms): 1,142 to 2,192 s each on 16 vCPUs (AMD EPYC).", "HSE06 levels in VASP, 4 runs (100 atoms): 187 to 392 s each on 16 vCPUs (AMD EPYC).", "r²SCAN optical spectrum in VASP, 4 runs (100 atoms): 408 to 1,029 s each on 16 vCPUs (AMD EPYC, Intel Xeon).", "r²SCAN response to a field in VASP (100 atoms): 5,621 s on 16 vCPUs (AMD EPYC).", "r²SCAN+rVV10 force constants in VASP (100 atoms): 1,184 s on 16 vCPUs (AMD EPYC)."]}